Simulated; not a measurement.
{"formula": "Li3NpV2Se6", "space_group": "P-1", "property": "effective masses", "method": {"name": "r²SCAN without spin–orbit coupling or phonons, as the bare bands' conductivity masses, averaged over each edge's carriers at 300 K", "program": "The DFT code and BoltzTraP2 26.3.1", "known_error": "We have no test on magnets or on bands as narrow as its electrons', whose masses depend strongly on the functional, and whose real carriers often hop as small polarons."}, "notes": ["A carrier's mass is the harmonic mean over directions.", "The distance to the next band is the least at one k-point, among the states within 0.1 eV of the edge.", "A density-of-states mass is that of one band with both spins which would hold as many carriers.", "The moments are held in their order, which a real crystal may have lost at 300 K. Another order, even of nearly the same energy, can halve or double a heavy mass.", "Values are capped at 50 mₑ. A heavier mass is only rough, and the interpolation's noise can make it far too light.", "In reality an actinide's 5f bands are much changed by spin–orbit coupling and by correlation, which are left out, so the figures for any edge that is made of them are only a rough guide.", "Coordinates of k are in the reciprocal axes of the conventional cell.", "The remaining notes are on the crystal's structure and ground state.", "A partly filled 5f shell has several states in r²SCAN, and a calculation can end in one that is up to 0.1 eV per atom above the lowest, with another gap and another ranking of the magnetic orders. An order of the 5f electrons can distort a crystal far more here than it really does: in our tests it strained a cubic one by 3.5%.", "The ground state's moments on neptunium are the spins alone, without the orbital moments that spin–orbit coupling brings. The real moments on neptunium, and their order, may be quite different, or they may vanish.", "r²SCAN puts the filled 5f levels of neptunium too high and the empty ones too low, so the real gap may be much wider than r²SCAN's.", "r²SCAN can choose the wrong magnetic order, or give one to a crystal that really has none."], "caution": "Some of these results are doubtful; see the notes after them.", "structure": {"cell": {"a": 6.578, "b": 6.579, "c": 6.815, "alpha": 71.11, "beta": 81.15, "gamma": 60.97}, "sites": [["Li", "1a", 0, 0, 0], ["Li", "2i", 0.3245, 0.3501, 0.0019], ["Np", "1g", 0, 0.5, 0.5], ["V", "2i", 0.3448, 0.8443, 0.4995], ["Se", "2i", 0.0027, 0.7754, 0.7364], ["Se", "2i", 0.3525, 0.0649, 0.7475], ["Se", "2i", 0.3546, 0.5809, 0.2656]], "relaxed_in": "r²SCAN", "starting_structure": "a calculated one from the Alexandria database"}, "values": {"electron_mass_mₑ": 18, "electron_masses_by_direction_mₑ": {"at 16° from b": 12, "at 8° from the normal to the bc plane": 15, "at 14° from the normal to the ab plane": "over 50"}, "electron_density_of_states_mass_mₑ": 11, "effective_density_of_conduction_states_at_300_K_per_cm3": 9.5e+20, "conduction_bottom_at": "near k = (−0.25, 0.29, 0.15)", "distance_to_the_next_conduction_band_of_its_spin_eV": 0.41, "distance_to_the_conduction_bottom_of_the_other_spin_eV": 0.99, "hole_mass_mₑ": 2.8, "hole_masses_by_direction_mₑ": {"at 8° from [011]": 2.0, "at 4° from [01−1]": 2.3, "at 8° from the normal to the bc plane": 6.9}, "hole_density_of_states_mass_mₑ": 1.9, "effective_density_of_valence_states_at_300_K_per_cm3": 6.5e+19, "valence_top_at": "zone-boundary point k = (0.5, 0, −0.5)", "distance_to_the_next_valence_band_of_its_spin_eV": 0.12, "distance_to_the_valence_top_of_the_other_spin_eV": 0.75}, "ground_state": {"method": "r²SCAN", "program": "dft", "energy_above_hull_meV_per_atom": 0, "magnetic_order": "ferromagnetic", "kind_of_order_is_decided_in_this_method": false}, "notes_on_the_results": {"notes": ["The conduction band comes within 0.02 eV of its bottom at the zone-boundary point k = (0.5, 0, −0.5) too.", "Electrons, whose edge lies at a point near k = (−0.25, 0.29, 0.15): 12.0 mₑ at 16° from b, 15.0 at 8° from the normal to the bc plane and 62 at 14° from the normal to the ab plane, with a harmonic mean of 18.1. Their band comes within 0.02 eV of that edge at the zone-boundary point k = (0.5, 0, −0.5), where the gap counts as direct. Their density-of-states mass, that of one band with both spins which would hold as many carriers as all their valleys do, is 11.3 mₑ. At the edge's own wavevector, the next band of its spin lies 0.51 eV higher. Among the states within 0.1 eV of the edge, that vertical distance falls to about 0.41 eV. The other spin's edge lies about 0.99 eV higher.", "HSE06 puts the conduction bottom at zone-boundary point k = (0.5, 0.5, 0.5), so the electrons' masses may differ from these.", "HSE06 puts the valence top at zone-boundary point k = (0, 0.5, 0.5), so the holes' masses may differ from these.", "The gap of these bands, 0.34 eV, is well under HSE06's, 1.25, so their edges may be other states than the real ones, or have other shapes.", "The real crystal may be a metal, without these band edges.", "The remaining notes are on the crystal's structure and ground state.", "The crystal's relaxation began in space group C2/m with 12 atoms in the primitive cell, and didn't keep that symmetry.", "The magnetic order is undecided, since an order that lay near or below parallel spins in rougher runs has no final run on this structure."]}, "run_times": {"this_property": ["r²SCAN single point with band energies, 6 runs (12 atoms, 180 k-points, spin-polarised): from 4.8 min (bands at 127 k-points) to 6.8 min (bands at 1 k-point) on 16 vCPUs (AMD EPYC), summing to 36 min.", "BoltzTraP2, band interpolation and Boltzmann transport (12 atoms, 7 bands, 404 irreducible k-points): 9 s on 4 vCPUs (Intel Xeon).", "Together these used 9.7 vCPU-hours."]}}